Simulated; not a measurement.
{"formula": "C10H12CuN4O6", "space_group": "P-1", "property": "Bader charges", "method": {"name": "r²SCAN+rVV10, with Bader's analysis of the density", "program": "our DFT code", "known_error": "In our tests on over 100 crystals, our DFT code's and VASP's mean charges of an element differed by 0.01 e in the median, and by about 0.3 e at most, in perchlorates, where our DFT code's match a calculation with all the electrons."}, "notes": ["Sites are numbered by element in the order of the structure's list, and are given only where an element's atoms differ by 0.05 e or more.", "A Bader charge is not an oxidation state: in a salt it's usually smaller, and in an alloy it also counts how the atoms share the space.", "Our own script averages the atoms' charges, and gives any maximum of the density on a bond between two like atoms of a non-metal or metalloid to those atoms.", "The remaining notes are on the crystal's structure and ground state.", "r²SCAN binds monovalent Cu in oxides too weakly against divalent Cu and the metal, by about 0.1 eV for each Cu atom in our test against measurement. So it makes Cu₂O unstable against CuO and Cu, though the real one is stable.", "Without a U, the gap in r²SCAN+rVV10 of a compound with moments on an open d shell can be several times too narrow.", "r²SCAN+rVV10 can choose the wrong magnetic order, or give one to a crystal that really has none."], "caution": "The crystal's structure or ground state is in some doubt; see the notes after the results.", "values": {"mean_charges_e": {"Cu": 1.19, "C": 0.74, "O": -1.25, "N": -1.32, "H": 0.35}, "charges_of_unlike_sites_e": {"C1": -0.03, "C2": 1.09, "C3": 0.1, "C4": 1.73, "C5": 0.43, "C6": 1.75, "C7": 0.39, "C8": 1.09, "C9": 0.44, "C10": 0.4, "O1": -1.24, "O2": -1.26, "O3": -1.28, "O4": -1.23, "O5": -1.26, "O6": -1.24, "H1": 0.02, "H2": 0.1, "H3": 0.11, "H4": 0.54, "H5": 0.64, "H6": 0.14, "H7": 0.64, "H8": 0.55, "H9": 0.11, "H10": 0.62, "H11": 0.12, "H12": 0.61}, "mean_basin_volumes_Å3": {"Cu": 10.1, "C": 8.1, "O": 16.5, "N": 13.4, "H": 3.9}}, "structure": {"cell": {"a": 7.794, "b": 9.056, "c": 9.088, "alpha": 72.28, "beta": 75.11, "gamma": 83.19}, "sites": [["Cu", "2i", 0.1413, 0.237, 0.0356], ["C", "2i", 0.018, 0.4744, 0.7771], ["C", "2i", 0.0428, 0.7569, 0.6431], ["C", "2i", 0.0571, 0.3829, 0.335], ["C", "2i", 0.0788, 0.6744, 0.1866], ["C", "2i", 0.1376, 0.9492, 0.693], ["C", "2i", 0.2152, 0.4315, 0.7173], ["C", "2i", 0.225, 0.9498, 0.5418], ["C", "2i", 0.2489, 0.354, 0.2622], ["C", "2i", 0.4848, 0.2947, 0.098], ["C", "2i", 0.4592, 0.6632, 0.7908], ["O", "2i", 0.045, 0.7853, 0.0682], ["O", "2i", 0.176, 0.6844, 0.2702], ["O", "2i", 0.2624, 0.0061, 0.0312], ["O", "2i", 0.2874, 0.3345, 0.8217], ["O", "2i", 0.29, 0.4876, 0.577], ["O", "2i", 0.4727, 0.9038, 0.2367], ["N", "2i", 0.0247, 0.8281, 0.7549], ["N", "2i", 0.1633, 0.8278, 0.5133], ["N", "2i", 0.3023, 0.3054, 0.133], ["N", "2i", 0.3908, 0.3742, 0.3113], ["H", "2i", 0.0049, 0.4986, 0.8906], ["H", "2i", 0.0434, 0.403, 0.4498], ["H", "2i", 0.1481, 0.0255, 0.7608], ["H", "2i", 0.2007, 0.7937, 0.4121], ["H", "2i", 0.1762, 0.9289, 0.0446], ["H", "2i", 0.326, 0.0212, 0.454], ["H", "2i", 0.3272, 0.9601, 0.1166], ["H", "2i", 0.3845, 0.4179, 0.4045], ["H", "2i", 0.3282, 0.6581, 0.7752], ["H", "2i", 0.4285, 0.0435, 0.8465], ["H", "2i", 0.4392, 0.7408, 1.0036], ["H", "2i", 0.4863, 0.2043, 0.751]], "relaxed_in": "r²SCAN+rVV10", "starting_structure": "a measured one from the Crystallography Open Database"}, "ground_state": {"method": "r²SCAN+rVV10", "program": "our DFT code", "energy_above_hull_meV_per_atom": 160, "magnetic_order": "antiferromagnetic", "kind_of_order_is_decided_in_this_method": false}, "notes_on_the_results": {"notes": ["The remaining notes are on the crystal's structure and ground state.", "Its volume ends 5% smaller than in the measured structure from which it began. The calculation leaves out thermal and zero-point expansion.", "The magnetic order is undecided, since the lowest states are too close to rank with confidence.", "The gap depends on the order: in r²SCAN+rVV10 and on the same k-points, another state, with a net moment of 1.0 μB per formula unit, has a gap that is 0.07 eV narrower."]}, "run_times": {"this_property": ["Our DFT code, r²SCAN+rVV10 single point with Bader charges (66 atoms, 75 k-points, spin-polarised): 6.7 min on 16 vCPUs (Intel Xeon)."]}}